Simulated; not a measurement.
{"formula": "CuTeSeCl", "space_group": "P2_1/c", "property": "band gap under pressure", "method": {"name": "r²SCAN+rVV10, from cells of slightly less and more volume with the shape and atoms relaxed, at 0 K", "program": "dft", "known_error": "In our tests of r²SCAN on nine mostly stiff crystals without moments, the gap's dE/d ln V was on average 1.0 eV from the measured one and its dE/dP 7 meV per GPa, though a soft crystal's error per GPa can be many times that."}, "notes": ["Its molecules, chains or layers are only weakly bound to one another, so the modulus, and any slope per GPa, is rough.", "The slopes leave out spin–orbit coupling, which can change them.", "The remaining notes are on the crystal's structure and ground state.", "r²SCAN+rVV10 puts Cu's and Ag's filled d levels too high, so such a compound's gap is typically 0.6 to 1.1 eV too narrow, and can close."], "caution": "Some of these results are doubtful; see the notes after them.", "structure": {"cell": {"a": 7.953, "b": 4.825, "c": 11.711, "beta": 117.33}, "sites": [["Cu", "4e", 0.1786, 0.146, 0.2472], ["Te", "4e", 0.2751, -0.005, 0.6354], ["Se", "4e", 0.4192, 0.695, 0.8485], ["Cl", "4e", 0.0845, 0.1259, 0.8815]], "relaxed_in": "r²SCAN+rVV10", "starting_structure": "a calculated one from the Open Quantum Materials Database"}, "values": {"gap_slope_with_pressure_meV_per_GPa": -30.0, "gap_slope_with_log_volume_eV": 0.63, "least_direct_gap_slope_with_log_volume_eV": 0.2, "hydrostatic_bulk_modulus_GPa": 20.9}, "ground_state": {"method": "r²SCAN+rVV10", "program": "dft", "energy_above_hull_meV_per_atom": 0, "band_gap_eV": 0.97, "band_gap_with_spin_orbit_eV": 0.93, "magnetic_order": "none"}, "notes_on_the_results": {"notes": ["With 2% less and more volume (steps of 0.02 in ln V), and the shape and atoms relaxed, the pressure changes by +0.44 and −0.39 GPa, which is a bulk modulus of 20.9 GPa. Each 1% of volume changes a by 0.01%, b by 0.56% and c by 0.33%, and the angles too.", "The r²SCAN+rVV10 gap changes by −10 meV when squeezed and by +15 meV when stretched, so dE/d ln V is 0.63 eV and dE/dP is −30.0 meV per GPa.", "The least direct gap changes by −2 meV when squeezed and by +6 meV when stretched, so its dE/d ln V is 0.20 eV and its dE/dP is −9.8 meV per GPa. The two sides differ, so that slope is rough.", "A slope of under 1 eV in the volume is within the method's error, so even its sign is unsure."]}, "run_times": {"this_property": ["r²SCAN+rVV10 relaxation in a fixed cell, 9 runs (16 atoms, 96 k-points): from 20 s (3 steps) to 79 s (6 steps) on 16 vCPUs, summing to 7.5 min.", "r²SCAN+rVV10 single point with band energies, 3 runs (16 atoms, 60 k-points): from 15 s (bands at 34 k-points) to 25 s (bands at 56 k-points) on 16 vCPUs (Intel Xeon), summing to 62 s.", "Together these used 2.3 vCPU-hours."]}}